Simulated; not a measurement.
{"formula": "EuCuSF", "space_group": "P4/nmm", "property": "refractive index and optical absorption", "method": {"name": "r²SCAN by independent particles, moved to HSE06's gap, without excitons, local fields, phonons or spin–orbit coupling", "program": "dft", "known_error": "We have no test on magnets, and in our tests on 54 other crystals with direct gaps over 1.2 eV, it missed the refractive index measured below the gap by 3% on average."}, "notes": ["The onsets share the error of HSE06's gap. In our tests on three rock-salt chalcogenides of divalent europium, HSE06's gap was 1 to 1.5 eV narrower than the measured one, and we have no test on its other compounds.", "The remaining notes are on the crystal's structure and ground state.", "r²SCAN can make the volume of a compound of divalent Eu 5% too small.", "r²SCAN puts europium's filled 4f states too high, so the real gap may be much wider than r²SCAN's.", "r²SCAN can choose the wrong magnetic order, or give one to a crystal that really has none."], "caution": "Some of these results are doubtful; see the notes after them.", "values": {"refractive_index_at_long_wavelengths": 2.37, "electronic_permittivity": 5.6, "refractive_index_at_589_nm": 2.56, "refractive_index_at_589_nm_by_polarisation": {"across c": 2.62, "along c": 2.41}, "birefringence_at_long_wavelengths": 0.14, "birefringence_at_589_nm": 0.213, "abbe_number": null, "onset_of_direct_absorption_at_1_per_μm_eV": 2.54, "onset_above_band_gap_eV": 0.35, "onset_of_direct_absorption_at_10_per_μm_eV": 3.03, "direct_absorption_at_589_nm_per_μm": 0, "efficiency_of_an_ideal_solar_cell_0.5_μm_thick_by_direct_absorption_percent": 13.2}, "structure": {"origin_choice": 2, "cell": {"a": 3.897, "c": 8.602}, "sites": [["Eu", "2c", 0.25, 0.25, 0.3249], ["Cu", "2a", 0.75, 0.25, 0], ["S", "2c", 0.25, 0.25, 0.8359], ["F", "2b", 0.75, 0.25, 0.5]], "relaxed_in": "r²SCAN", "starting_structure": "a calculated one from the Materials Project"}, "ground_state": {"method": "r²SCAN", "program": "dft", "energy_above_hull_meV_per_atom": 61, "magnetic_order": "ferromagnetic", "kind_of_order_is_decided_in_this_method": false}, "notes_on_the_results": {"notes": ["Every transition is moved up by 1.77 eV, which makes the least direct gap 2.19 eV, as in HSE06. That is also its band gap.", "The transition across r²SCAN's least direct gap, at Γ, is weak: its Kane energy 2|p|²/m is 0.08 eV, as a mean over polarisations (0.13 across c and 0.00 along c). That is summed over the 4 transitions within about 0.03 eV of the lowest. The first transition at that point whose mean Kane energy is 1 eV or more lies 1.59 eV higher.", "Direct absorption that is under 1 per μm, but can still matter in a thick piece, begins at the least direct gap of 2.19 eV.", "Some polarisation reaches 1 per μm at 2.43 eV, and at 2.82 eV all of them do, a spread of 0.39 eV. By axis, it is first reached at 2.43 eV across c and 2.82 eV along c.", "Up to 9 eV, the mean ε₂, smoothed, has peaks of 5.7 at 3.3 eV and 5.7 at 6.0 eV.", "The mean index rises by 0.2296 from 656 to 486 nm, for an Abbe number of 6.8, which doesn't count, since the crystal absorbs at or near those wavelengths.", "Sunlight (AM1.5G) offers 10.8 mA/cm² above the band gap of 2.19 eV, of which a film 500 nm thick on a mirror, with no reflection at its front, absorbs 7.6. With only the radiative loss of a perfect absorber with that gap, a film's efficiency would be 13.2%. That is as uncertain as the absorption near the edge.", "The shift exceeds the gap that it corrects, so the strength of the absorption near the edge is uncertain. Where that absorption is strong, the index is uncertain too, even at long wavelengths. In a magnet one shift for all transitions is crude, and those within an ion's own shell, which colour many such crystals, are missing. r²SCAN misplaces the f levels of Eu, so the transitions from or to them are unreliable.", "The remaining notes are on the crystal's structure and ground state.", "Going by its formulas, the lowest mixture of competing phases holds more trivalent Eu than the crystal does. r²SCAN binds that ion too weakly, and so puts the crystal too low against that mixture.", "The magnetic order is undecided, since the lowest states are too close to rank with confidence.", "The gap depends on the order: in r²SCAN and on the same k-points, another state, with opposed spins and no net moment, has a gap that is 0.15 eV wider."]}, "run_times": {"this_property": ["HSE06 single point with band energies (8 atoms, 64 k-points, bands at 1 k-point, spin-polarised): 38 s on 16 vCPUs (AMD EPYC).", "r²SCAN single point with independent-particle optics, 2 runs (8 atoms, 392 k-points, spin-polarised): 68 s (1 k-point for the optics, 35 empty bands) and 6.3 min (52 empty bands) on 4 vCPUs (AMD EPYC).", "Together these used 40 vCPU-minutes."]}}